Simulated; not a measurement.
{"fragment": "NO", "formula": "NO", "covered_by": "Cl*, 6 in the cell, or 6.0 a nm²", "face": "Rh(111)", "about": "Part of a network of reactions for the thermal atomic layer deposition of Rh on itself. The slab was cut from the crystal at rev-vdW-DF2's lattice (a = 3.811 Å), and is 6.6 Å thick, with its lowest 50% of atoms held. In rev-vdW-DF2's tests of this slab with Cl, CO and an adatom, a finer k-mesh than the energies' moved an energy of adsorption by up to 0.01 eV (0.6%), a wider cell (where the site was the same) by 0.04 eV (2.1%), and more held layers by 0.06 eV (3.0%), where the percentages are of those energies' mean size. The clean slab has no moment in rev-vdW-DF2, but r²SCAN+rVV10 has a magnetic state that is 3 meV an atom lower, which isn't used.", "method": "Plane-wave PAW DFT in our DFT code. rev-vdW-DF2 made the structures and vibrations, from starts that learned potentials proposed, and r²SCAN+rVV10, optB88-vdW and RPBE are single points on those structures. optB88-vdW is close kin to rev-vdW-DF2, so their agreement shows little. RPBE has no dispersion, so it binds large fragments too weakly, to the slab and to each other. A star marks what is adsorbed. Energies are electronic, with no zero-point energy unless they say so. PET-MAD ran with D3 dispersion. The slab is Rh64, with its lowest 32 atoms held, in a cell of 1.01 nm² by 22.5 Å, with a dipole correction. Its k-mesh is 2×2 shifted for structures and 3×3 shifted for energies, which are extrapolated from a Gaussian smearing of 0.2 eV. Each energy had a search for lower electronic states. rev-vdW-DF2's also tested for a magnet, and the other methods have spin only where it found one. In a bond or a structure the slab's atoms are marked (s) and the layer's (l), and z is from the slab's highest atom under the layer alone. Atoms count as bonded within 1.22 times the sum of their covalent radii plus 0.1 Å, and hollows of different stacking aren't told apart. Wavenumbers are with the slab held still, so by the reduced mass the stretch of a bond to one of its atoms is too low, by up to about half where that atom is much the lighter. The layer is held still too, so the stretch of a heavy atom's bond to one of its light atoms can be several times too low. The layer's copies are spectators, and whatever the equation names is added to them. Every structure has that same count, which stay whole on the slab but are arranged anew, and its energy is taken against the layer alone, as its own search arranged it, which needn't be the lowest way. What is added can squeeze the spectators into the rest of a small cell, which can cost more than on a wide face at this coverage. Only a metal atom that is added, bare or in a complex, may bond to spectators, and not if one of its ligands is their like. Any other bond to one counts as another species, and so as another step. Whether such a layer would form, or last at a process's temperature, isn't tested here.", "the_layer_alone_in_rev-vdW-DF2": {"copies_by_their_bonds": {"Cl to 3 Rh": 4, "Cl to 2 Rh": 2}}, "known_errors": ["Against 9 binding energies of H, O and small molecules on Ru, Rh and Ir, derived from measurements, the mean absolute error was 0.33 eV (29% of the mean size) in rev-vdW-DF2, 0.49 (43%) in r²SCAN+rVV10, 0.33 (29%) in optB88-vdW and 0.29 (25%) in RPBE. In rev-vdW-DF2, all of them were too strong. RPBE's error is mostly that of NH₃ and two alkanes, which it binds too weakly or not at all. In rev-vdW-DF2, 7 differences between them of over 0.2 eV (0.61 on average) were 25% off, and 100% had the right sign. So rev-vdW-DF2 missed our pass mark (0.2 eV and 25%, with differences under 50% off and 85% right in sign). Trends between faces are barely tested. No measured case had a halogen, a precursor or a large ligand, or was on Mo or a compound.", "That check is of clean faces. Among spectators only two values were checked, water's binding among O on Ru and CO's barrier to burning among O on Rh (with 0.44 of a layer, against the measured 0.5), and the mean absolute error was 0.18 eV (20% of the mean size) in rev-vdW-DF2, 0.33 (37%) in r²SCAN+rVV10, 0.18 (21%) in optB88-vdW and 0.27 (30%) in RPBE. These are too few for a pass.", "A lower arrangement may exist. A fragment that is no step's reactant has seldom had such a start.", "Of 161 random states and tops on covered faces, a search twice as long from another seed found one lower by over 0.1 eV for 29 (18%), by 1.12 eV at most, and only a higher one for 25. It found one for 1 of the 2 that had none.", "In 14 random cases with no spin in the narrower cells, VASP's r²SCAN+rVV10 gave the saddles' heights over their two ends within 0.008 eV of this program's on average (1.0% of their mean size), and 0.04 eV at worst."], "search": "The learned potential PET-MAD relaxed 72 starts, and then 32 changes to the lowest. Another learned potential relaxed the lowest again. DFT relaxed 4 of the proposed structures.", "reaction": "NO(g) → NO*", "its_energy_eV": {"covered": {"rev-vdW-DF2": -2.29, "r²SCAN+rVV10": -2.34, "optB88-vdW": -2.23, "RPBE": -1.54, "range": "0.80 eV, 38% of their mean size (0.11 eV without RPBE)", "signs": "agree"}, "clean": {"rev-vdW-DF2": -2.68, "r²SCAN+rVV10": -2.76, "optB88-vdW": -2.6, "RPBE": -2.01}}, "rise_from_the_clean_face_eV": {"rev-vdW-DF2": 0.39, "r²SCAN+rVV10": 0.42, "optB88-vdW": 0.37, "RPBE": 0.47, "range": "0.10 eV, 24% of their mean size (0.05 eV without RPBE)", "signs": "agree"}, "in_rev-vdW-DF2": {"bonded": "N to 3 Rh", "bonded_on_the_clean_face": "N to 3 Rh", "bonds_to_the_slab_Å": {"N1–Rh(s)": [1.99, 2.03, 2.05]}, "own_bonds_Å": {"N1–O2": 1.2}, "bader_charge_e": -0.44, "bader_charges_e": {"N1": -0.07, "O2": -0.38}, "work_function_eV": {"the_layer_alone": 5.45, "with_it": 5.67}, "wavenumbers_cm-1": "167 170 335 454 458 1512", "to_the_nearest_spectators_Å": ["N1–Cl(l) 3.32", "N1–Cl(l) 3.38", "N1–Cl(l) 4.06"], "structure_Å": "N1 0.00 0.00 1.35; O2 0.00 0.06 2.55; Rh(s) -1.36 -0.86 0.08; Rh(s) 1.33 -0.89 0.09; Rh(s) 0.01 1.47 0.01; Cl(l) -2.88 -1.55 1.89; Cl(l) 2.77 -1.87 1.89; Cl(l) -2.75 2.95 1.85"}, "run_times": ["a search for a fragment's layers with the learned potential PET-MAD (80 atoms): 1,320 s on 16 vCPUs (AMD EPYC).", "anneals by molecular dynamics, and relaxations with a learned potential, and not DFT (70 atoms): 82 s on one shared H100.", "relaxations with a learned potential, and not DFT, 2 runs (70 to 72 atoms): 1 to 3 s each on one shared H100.", "rev-vdW-DF2 relaxation of a slab in our DFT code, 8 runs (70 to 72 atoms): 43 to 100 s each on 16 vCPUs (AMD EPYC, Intel Xeon).", "rev-vdW-DF2 single point on a slab in our DFT code, with a search for lower electronic states, 3 runs (70 to 72 atoms): 22 to 310 s each on 16 vCPUs (AMD EPYC, Intel Xeon).", "a search for a fragment's poses with the learned potential PET-MAD (66 atoms): 104 s on 16 vCPUs (AMD EPYC).", "a search for a fragment's poses among spectators with the learned potential PET-MAD (72 atoms): 318 s on 16 vCPUs (Intel Xeon).", "r²SCAN+rVV10 single point on a slab in our DFT code, with a search for lower electronic states, 2 runs (70 to 72 atoms): 106 to 289 s each on 16 vCPUs (AMD EPYC, Intel Xeon).", "optB88-vdW single point on a slab in our DFT code, with a search for lower electronic states, 2 runs (70 to 72 atoms): 39 to 40 s each on 16 vCPUs (AMD EPYC).", "RPBE single point on a slab in our DFT code, with a search for lower electronic states, 2 runs (70 to 72 atoms): 27 to 50 s each on 16 vCPUs (AMD EPYC).", "rev-vdW-DF2 force constants of an adsorbate by finite differences in our DFT code (72 atoms): 601 s on 16 vCPUs (Intel Xeon)."]}